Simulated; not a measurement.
{"title": "C₂H₄(g) → C₂H₄*, at the two atoms of one dimer (bare Ge and bare Ge) on otherwise Cl-covered Ge(001)-2×1", "sort": "addition to dangling bonds", "process": "epitaxy on Ge from the vapour, or its doping, pretreatment or contamination", "equation": "C₂H₄(g) → C₂H₄*", "surface": "Cl-covered Ge(001)-2×1: rows of dimers, eight to a cell. Each dangling bond bears Cl, except at the reacting site. The site is the two atoms of one dimer (Ge and Ge), which are bare. What it costs to uncover a site isn't counted. In the equation, * marks a group on the surface.", "molecules": ["ethylene"], "series": [{"series": "addition to dangling bonds, as the reaction changes (crystal: Ge; face: (001)-2×1; cover of the other sites: Cl; at the two atoms of one dimer (bare Ge and bare Ge))", "what_changes": "the reaction", "here": "C₂H₄(g) → C₂H₄*"}, {"series": "addition to dangling bonds, as the crystal changes (reaction: C₂H₄(g) → C₂H₄*; face: (001)-2×1; cover of the other sites: Cl; site: the two atoms of one dimer)", "what_changes": "the crystal", "here": "Ge, at the two atoms of one dimer (bare Ge and bare Ge)"}, {"series": "addition to dangling bonds, as the cover of the other sites changes (reaction: C₂H₄(g) → C₂H₄*; crystal: Ge; face: (001)-2×1; at the two atoms of one dimer (bare Ge and bare Ge))", "what_changes": "the cover of the other sites", "here": "Cl"}], "method": {"slab": "The slab has 7 atomic layers, and was built at the bulk's r²SCAN+rVV10 lattice constants. Its lowest two layers are held, as is the underside's ending of H. The top's reconstruction and cover were chosen, and weren't tested against others. For this record DFT relaxed all but the 64 held atoms of the slab's 158 (Ge₁₁₂H₃₂Cl₁₄), in a periodic cell of 16.00 by 16.00 Å at 90° (2.56 nm²) that is 25 Å high.", "dft": "Plane-wave PAW DFT in our DFT code, with a cutoff of 510 eV (around which the plane waves fade out), the single k-point (0.25, 0.25), Gaussian smearing of 0.02 eV and a dipole correction. Each gas is one molecule in a box, at the same cutoff. Structures were converged on r²SCAN+rVV10's own forces, to 0.03 eV/Å unless a doubt says otherwise, by our optimiser, in which a learned potential only chooses the next point. Each energy is then a single point with a search for lower electronic states, magnetic ones included. The values in HSE06-D3(BJ), rev-vdW-DF2 and RPBE are such single points on r²SCAN+rVV10's structures, and not those methods' own minima or saddles. RPBE has no dispersion term, so can put a state that dispersion binds, as it does a large adsorbed molecule, far too high.", "search": "Paths were searched with the potential PET-MAD (PET-MAD-S 1.6, learned from r²SCAN without spin), with D3(BJ) added. From 1 choice of reacting atoms it relaxed 100 poses with the bonds half made, tried to climb from 8 of them to saddles, and drove the bonds from 10 other starts, and found 11 paths, repeats included. One of the lowest paths was then tried in DFT. Each saddle has a negative curvature in DFT, and was followed down on both sides. A lower path, or another reaction altogether, may exist. Any barrier between the gas and the path's start wasn't searched for in DFT.", "clusters": "A value “on a cluster” is the slab's in HSE06-D3(BJ), plus the named method's less HSE06-D3(BJ)'s on C2H16Ge9, which is cut from each structure around the reacting atoms, with H on its 12 cut bonds. A gas is its own cluster. Those runs are our DFT code's, all-electron and scalar-relativistic, with the functionals in x2c-TZVPPall with added diffuse functions, and with no counterpoise correction. Whatever the cluster leaves out, such as most of a molecule's binding by dispersion, stays the hybrid's. As a test of the cut, the change from r²SCAN+rVV10 to HSE06-D3(BJ) in the barrier differs by 0.01 eV between cluster and slab, or 4% of that value.", "zero_point_terms": "They are harmonic, from the vibrations of 12 atoms at and around the reacting bonds, with all the others held. Each is for r²SCAN+rVV10's own states, and needn't suit a method whose value is between others.", "warnings": "The optimiser's points go through the program's interface for dynamics, which can warn of a trajectory's energy whenever the search jumps to an unrelated structure. A real change of electronic state at a given structure shows against its single point, and is then listed as a doubt."}, "known_errors": ["This sort of step missed our check against measurements. Against the measured activation energy of acetylene's sticking on Si(001), with zero-point terms added and the lowest of our mechanisms, r²SCAN+rVV10 was 0.50 eV too low (311% of its size). On the same structures the error was 0.48 eV (302%) in HSE06-D3(BJ), 0.41 eV (255%) in rev-vdW-DF2, 0.01 eV (6%) in RPBE. An apparent activation energy of sticking is only a rough measure of the saddle's energy from the gas.", "In 94 random steps of this kind, a second search with two to four times the tries found a path more than 0.1 eV lower, or one with no barrier, in 6, where barriers averaged 1.0 eV. Six slower ones hadn't ended, and neither search can find a mechanism that wasn't among its routes.", "On our structures, mostly of non-metals, VASP's single points repeated 133 of r²SCAN+rVV10's barriers to 0.008 eV on average (1% of their mean size), and 159 reaction energies to 0.012 eV (1%). A finer k-mesh moved such values by under 0.01 eV on average (under 1%), and by 0.17 eV at most.", "Energies are electronic ones, extrapolated to no smearing, with no zero-point, thermal or entropy terms and no spin–orbit coupling. They hold for this slab and coverage, and the slab's size wasn't varied for this case."], "reacting_bonds": {"site_and_mechanism": "one C atom bonds to each site", "bonds_to_form": ["C159–Ge11", "C160–Ge12"]}, "outcome": "One saddle was found on the path.", "values": [{"quantity": "barrier", "definition": "The energy of the saddle less that of the path's start.", "eV": {"r²SCAN+rVV10": 0.3, "HSE06-D3(BJ)": 0.35, "rev-vdW-DF2": 0.32, "RPBE": 0.23, "ωB97M-V on a cluster": 0.57}, "agreement": "The slab's 3 methods with dispersion span 0.05 eV, or 17% of r²SCAN+rVV10's value.", "zero_point_term_to_add_eV": {"r²SCAN+rVV10": -0.02}}, {"quantity": "saddle's energy from the gas", "definition": "The energy of the saddle less that of the reactants apart. It's negative where the saddle lies below the gas's level.", "eV": {"r²SCAN+rVV10": -0.81, "HSE06-D3(BJ)": -0.77, "rev-vdW-DF2": -0.64, "RPBE": -0.09, "ωB97M-V on a cluster": -0.51}, "agreement": "The slab's 3 methods with dispersion agree on the sign, and span 0.17 eV, or 21% of r²SCAN+rVV10's value. RPBE, without dispersion, has the same sign as r²SCAN+rVV10.", "zero_point_term_to_add_eV": {"r²SCAN+rVV10": 0.06}}, {"quantity": "reverse barrier", "definition": "The energy of the saddle less that of the path's end.", "eV": {"r²SCAN+rVV10": 0.94, "HSE06-D3(BJ)": 1.02, "rev-vdW-DF2": 0.68, "RPBE": 0.71, "ωB97M-V on a cluster": 1.18}, "agreement": "The slab's 3 methods with dispersion span 0.34 eV, or 36% of r²SCAN+rVV10's value.", "zero_point_term_to_add_eV": {"r²SCAN+rVV10": -0.04}}, {"quantity": "adsorption energy", "definition": "The energy of the path's start less that of the reactants apart. It's negative where the gas binds, before it reacts. Only places near the reacting sites were searched.", "eV": {"r²SCAN+rVV10": -1.11, "HSE06-D3(BJ)": -1.11, "rev-vdW-DF2": -0.96, "RPBE": -0.32, "ωB97M-V on a cluster": -1.08}, "agreement": "The slab's 3 methods with dispersion agree on the sign, and span 0.15 eV, or 14% of r²SCAN+rVV10's value. RPBE, without dispersion, has the same sign as r²SCAN+rVV10.", "zero_point_term_to_add_eV": {"r²SCAN+rVV10": 0.08}}, {"quantity": "reaction energy", "definition": "The energy of the path's end less that of the reactants apart. It's negative where the step releases energy. The product is the minimum in which this path ends, and may not be the lowest.", "eV": {"r²SCAN+rVV10": -1.75, "HSE06-D3(BJ)": -1.78, "rev-vdW-DF2": -1.32, "RPBE": -0.8, "ωB97M-V on a cluster": -1.7}, "agreement": "The slab's 3 methods with dispersion agree on the sign, and span 0.46 eV, or 26% of r²SCAN+rVV10's value. RPBE, without dispersion, has the same sign as r²SCAN+rVV10.", "zero_point_term_to_add_eV": {"r²SCAN+rVV10": 0.1}}], "rate_constants": {"about": "log₁₀ of rates in s⁻¹ over one saddle at one site, by harmonic transition-state theory. Each takes its method's energies, and r²SCAN+rVV10's quantum vibrations of the atoms that the zero-point terms cover, with those under 50 cm⁻¹ raised to that. The spread is that of the methods with dispersion. It isn't the whole error, since tunnelling, other paths, anharmonic motion and the other atoms' entropy are left out. None is given where a barrier is too low for the theory, or from a molecule that the method binds by under 3kT. They haven't been checked against measurements, and aren't rates of growth or etching.", "tables": [{"of": "From the gas over the saddle. It's for a free site and an ideal gas at 1 Torr, and holds while adsorbed molecules mostly desorb again. None is given where they would mostly fill the site.", "rates": [{"celsius": 400, "log10_per_second": {"r²SCAN+rVV10": null, "HSE06-D3(BJ)": null, "rev-vdW-DF2": null, "RPBE": 1.5, "ωB97M-V on a cluster": 4.7}}, {"celsius": 500, "log10_per_second": {"r²SCAN+rVV10": null, "HSE06-D3(BJ)": null, "rev-vdW-DF2": null, "RPBE": 1.5, "ωB97M-V on a cluster": 4.3}}]}, {"of": "From the path's start over the saddle. The molecule can desorb instead, so this doesn't rank gases by how readily they react.", "rates": [{"celsius": 300, "log10_per_second": {"r²SCAN+rVV10": 9.8, "HSE06-D3(BJ)": 9.4, "rev-vdW-DF2": 9.7, "RPBE": 10.4, "ωB97M-V on a cluster": 7.5}, "spread_in_decades": 2.3}, {"celsius": 400, "log10_per_second": {"r²SCAN+rVV10": 10.2, "HSE06-D3(BJ)": 9.9, "rev-vdW-DF2": 10.1, "RPBE": 10.7, "ωB97M-V on a cluster": 8.2}, "spread_in_decades": 2.0}, {"celsius": 500, "log10_per_second": {"r²SCAN+rVV10": 10.5, "HSE06-D3(BJ)": 10.2, "rev-vdW-DF2": 10.4, "RPBE": 10.9, "ωB97M-V on a cluster": 8.7}, "spread_in_decades": 1.8}]}, {"of": "Backwards from the path's end over the saddle.", "rates": [{"celsius": 300, "log10_per_second": {"r²SCAN+rVV10": 5.3, "HSE06-D3(BJ)": 4.7, "rev-vdW-DF2": 7.6, "RPBE": 7.4, "ωB97M-V on a cluster": 3.2}, "spread_in_decades": 4.4}, {"celsius": 400, "log10_per_second": {"r²SCAN+rVV10": 6.6, "HSE06-D3(BJ)": 6.0, "rev-vdW-DF2": 8.5, "RPBE": 8.3, "ωB97M-V on a cluster": 4.8}, "spread_in_decades": 3.7}, {"celsius": 500, "log10_per_second": {"r²SCAN+rVV10": 7.5, "HSE06-D3(BJ)": 7.0, "rev-vdW-DF2": 9.2, "RPBE": 9.0, "ωB97M-V on a cluster": 5.9}, "spread_in_decades": 3.3}]}]}, "states": {"about": "All of these are r²SCAN+rVV10's, unless a key names another method. An atom's number is its place in the cell, and a bonded neighbour is any atom within about 1.3 times the sum of the covalent radii, which at a saddle can be a mere contact. Energies count from the surface before the step, with any arriving gas far away. An imaginary wavenumber is from DFT's curvature along a direction that the optimiser's model gave, so its size is a lower limit. Stiff vibrations are the harmonic ones above 1300 cm⁻¹, of the atoms around the reacting bonds alone. Bader's charges are left out where their basins were doubtful, and on a slab with covalent bonds between like atoms, where their signs can mislead. Löwdin's are on another scale, and are too positive by the electrons that their orbitals miss, as their mean shows. A slab's gap and edges are those of the whole thin slab at its k-points, surface states and underside included, so they aren't the material's own. Those points omit Γ, so they can overstate even the slab's gap, and serve only to compare states. Where a molecule has no bound empty level, its LUMO is a state of its box. The dipole is the whole cell's, and is positive where its positive end is on top.", "in_order": [{"state": "the surface before the step", "is": "a minimum", "bonded_neighbours_Å": {"Ge11": "Ge23 2.43, Ge27 2.44, Ge12 2.53", "Ge12": "Ge11 2.53, Ge28 2.53, Ge24 2.53"}, "loewdin_charges_e": {"Ge11": 0.26, "Ge12": 0.01, "mean of all atoms": 0.03}, "gap_eV": {"r²SCAN+rVV10": 1.1, "HSE06-D3(BJ)": 1.51}, "band_edges_from_the_vacuum_eV": {"r²SCAN+rVV10": {"highest_filled": -6.46, "lowest_empty": -5.36}, "HSE06-D3(BJ)": {"highest_filled": -6.7, "lowest_empty": -5.19}}, "dipole_e_Å": -1.9}, {"state": "the arriving gas", "is": "a molecule of C₂H₄", "stiff_vibrations_per_cm": [1384, 1472, 1683, 3119, 3139, 3196, 3226], "bonded_neighbours_Å": {"C159": "H161 1.08, H162 1.08, C160 1.32", "C160": "H164 1.08, H163 1.08, C159 1.32"}, "loewdin_charges_e": {"C159": -0.29, "C160": -0.29, "mean of all atoms": 0.04}, "homo_lumo_gap_eV": {"r²SCAN+rVV10": 6.24, "HSE06-D3(BJ)": 7.1}}, {"state": "the path's start", "is": "a minimum", "energy_eV": -1.11, "lengths_Å": {"C159–Ge11": 2.4, "C160–Ge12": 3.45}, "stiff_vibrations_per_cm": [1314, 1445, 1559, 3110, 3128, 3206, 3235], "bonded_neighbours_Å": {"Ge11": "C160 2.31, C159 2.40, Ge23 2.46, Ge27 2.46, Ge12 2.64", "Ge12": "Ge28 2.53, Ge24 2.53, Ge11 2.64", "C159": "H161 1.08, H162 1.08, C160 1.37, Ge11 2.40", "C160": "H164 1.09, H163 1.09, C159 1.37, Ge11 2.31"}, "loewdin_charges_e": {"Ge11": 0.24, "Ge12": -0.01, "C159": -0.21, "C160": -0.24, "mean of all atoms": 0.03}, "gap_eV": {"r²SCAN+rVV10": 1.71, "HSE06-D3(BJ)": 2.1}, "dipole_e_Å": -1.59, "other_bonds_since_the_reactants": "Ge11–C160 formed"}, {"state": "the saddle", "is": "a saddle", "energy_eV": -0.81, "lengths_Å": {"C159–Ge11": 2.16, "C160–Ge12": 2.85}, "imaginary_wavenumber_per_cm": 145, "stiff_vibrations_per_cm": [1444, 1519, 3094, 3129, 3184, 3235], "bonded_neighbours_Å": {"Ge11": "C159 2.16, Ge27 2.46, Ge23 2.46, Ge12 2.54", "Ge12": "Ge28 2.50, Ge24 2.50, Ge11 2.54", "C159": "H162 1.09, H161 1.09, C160 1.40, Ge11 2.16", "C160": "H164 1.08, H163 1.08, C159 1.40"}, "loewdin_charges_e": {"Ge11": 0.27, "Ge12": -0.05, "C159": -0.38, "C160": -0.16, "mean of all atoms": 0.03}, "gap_eV": {"r²SCAN+rVV10": 1.29, "HSE06-D3(BJ)": 1.65}, "dipole_e_Å": -1.56}, {"state": "the path's end", "is": "a minimum", "energy_eV": -1.75, "lengths_Å": {"C159–Ge11": 2.02, "C160–Ge12": 2.02}, "stiff_vibrations_per_cm": [1434, 1443, 3060, 3068, 3118, 3138], "bonded_neighbours_Å": {"Ge11": "C159 2.02, Ge23 2.44, Ge27 2.44, Ge12 2.46", "Ge12": "C160 2.02, Ge28 2.44, Ge24 2.44, Ge11 2.46", "C159": "H161 1.09, H162 1.09, C160 1.54, Ge11 2.02", "C160": "H164 1.09, H163 1.09, C159 1.54, Ge12 2.02"}, "loewdin_charges_e": {"Ge11": 0.24, "Ge12": 0.24, "C159": -0.44, "C160": -0.44, "mean of all atoms": 0.03}, "gap_eV": {"r²SCAN+rVV10": 1.77, "HSE06-D3(BJ)": 2.17}, "dipole_e_Å": -1.69}]}, "structures": {"about": "Positions in Å of the reacting groups and the atoms that hold them, with the vacuum along +z. The slab is periodic in its plane, so two bonded atoms may be printed a cell apart. The minima and saddles are r²SCAN+rVV10's.", "the path's start": "Ge11 8.93 8.00 15.24; Ge12 11.51 8.00 15.84; Ge23 8.12 6.01 14.04; Ge24 11.89 6.17 14.13; Ge27 8.12 9.99 14.04; Ge28 11.89 9.83 14.13; C159 7.25 8.00 16.95; C160 8.49 8.00 17.51; H161 6.71 8.92 16.78; H162 6.71 7.07 16.78; H163 8.96 8.93 17.82; H164 8.97 7.07 17.82", "the saddle": "Ge11 8.90 8.00 15.25; Ge12 11.40 8.00 15.71; Ge23 8.09 6.02 14.05; Ge24 11.90 6.14 14.12; Ge27 8.09 9.98 14.05; Ge28 11.90 9.86 14.12; C159 8.23 8.00 17.30; C160 9.51 8.01 17.85; H161 7.65 8.92 17.35; H162 7.66 7.07 17.36; H163 10.00 8.94 18.13; H164 10.01 7.09 18.14", "the path's end": "Ge11 8.77 8.00 15.33; Ge12 11.23 8.00 15.34; Ge23 8.08 6.02 14.09; Ge24 11.92 6.03 14.09; Ge27 8.08 9.98 14.09; Ge28 11.93 9.98 14.09; C159 9.23 8.00 17.30; C160 10.77 8.00 17.30; H161 8.80 8.88 17.77; H162 8.81 7.10 17.76; H163 11.19 8.90 17.76; H164 11.20 7.12 17.77"}, "run_times": ["relaxations with the learned potential PET-MAD and D3(BJ) (158 atoms): 47 s on 8 vCPUs (AMD EPYC).", "r²SCAN+rVV10 relaxation in our DFT code, with the learned potential PET-MAD choosing the steps, 4 runs (158 to 164 atoms): 88 to 141 s each on 16 vCPUs (AMD EPYC).", "r²SCAN+rVV10 single point in our DFT code, with a search for lower electronic states, 7 runs (158 to 164 atoms): 208 to 1,090 s each on 16 vCPUs (AMD EPYC, Intel Xeon, Intel Xeon 6975P-C).", "search for the step's paths with the learned potential PET-MAD and D3(BJ) (164 atoms): 2,219 s on 16 vCPUs (AMD EPYC).", "r²SCAN+rVV10 relaxation of a molecule in our DFT code, with the learned potential PET-MAD choosing the steps (6 atoms): 15 s on 8 vCPUs (AMD EPYC).", "r²SCAN+rVV10 single point of a molecule in our DFT code, with a search for lower electronic states (6 atoms): 28 s on 8 vCPUs (AMD EPYC).", "r²SCAN+rVV10 search for saddles and their ends in our DFT code, with the learned potential PET-MAD choosing the steps (164 atoms): 1,126 s on 16 vCPUs (AMD EPYC).", "rev-vdW-DF2 single point of a molecule in our DFT code, with a search for lower electronic states (6 atoms): 9 s on 8 vCPUs (AMD EPYC).", "RPBE single point of a molecule in our DFT code, with a search for lower electronic states (6 atoms): 5 s on 8 vCPUs (AMD EPYC).", "HSE06-D3(BJ) single point of a molecule in our DFT code, with a search for lower electronic states (6 atoms): 13 s on 8 vCPUs (AMD EPYC).", "rev-vdW-DF2 single point in our DFT code, with a search for lower electronic states (158 atoms): 137 s on 16 vCPUs (AMD EPYC).", "RPBE single point in our DFT code, with a search for lower electronic states (158 atoms): 154 s on 16 vCPUs (AMD EPYC).", "HSE06-D3(BJ) single point in our DFT code, with a search for lower electronic states (158 atoms): 36 s on one H200.", "rev-vdW-DF2 single points on 3 structures in our DFT code, with a search for lower electronic states (164 atoms): 734 s on 16 vCPUs (AMD EPYC).", "RPBE single points on 3 structures in our DFT code, with a search for lower electronic states (164 atoms): 1,045 s on 16 vCPUs (Intel Xeon).", "HSE06-D3(BJ) single points on 3 structures in our DFT code, with a search for lower electronic states (164 atoms): 120 s on one H100.", "r²SCAN+rVV10 force constants by finite differences in our DFT code, 4 runs (158 to 164 atoms): 738 to 8,535 s each on 16 vCPUs (AMD EPYC, Intel Xeon).", "r²SCAN+rVV10 force constants by finite differences in our DFT code (6 atoms): 66 s on 8 vCPUs (AMD EPYC).", "single points of a molecule or a capped cluster in HSE06-D3(BJ), ωB97M-V, r²SCAN+rVV10, in a triple-zeta basis, in our DFT code, 2 runs (6 to 21 atoms): 3 to 55 s each on 8 vCPUs (AMD EPYC).", "single points of a molecule or a capped cluster in HSE06-D3(BJ), ωB97M-V, r²SCAN+rVV10, in a triple-zeta basis, in our DFT code, 3 runs (27 atoms): 38 to 45 s each on 16 vCPUs (AMD EPYC)."]}